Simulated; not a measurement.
{"formula": "CrFe2", "space_group": "P-3m1", "property": "optical response and colour of a metal", "method": {"name": "r²SCAN", "program": "dft", "known_error": "In our tests on 21 metals, its reflectance near 633 nm missed the measured one by 4 percentage points in the median, but by 19 to 28 in copper, TiN and AuAl₂, and in an earlier test by 38 in VN."}, "notes": ["The spectrum is that of independent particles, without local fields or spin–orbit coupling. The free electrons' damping isn't calculated, but taken as 0.1 eV. The transitions between bands are smeared by 0.1 eV, and their lifetimes, which would smooth peaks and dips, are left out.", "A reflectance is a flat surface's at normal incidence, and the colour is that of its mirror reflection in daylight. They and ε are means over polarisations. The film is free-standing and has that mean ε, and the sunlight is AM1.5G. The sphere is far smaller than the wavelength, and a value for a range is a mean over photon energy. The dip is the lowest clear local minimum from 390 to 750 nm, and its place is only rough.", "These are the figures of the magnetic order that is given, and can change much with that order. The plasma energy and colour can be far off if the moments are false.", "The lowest plasmon is taken as the first energy at which ε₁ rises through zero with an ε₂ under 2, or under 5 if that zero is sharp. The strongest peak of energy loss can lie far higher. Over 8 eV ε₁ often grazes zero, so the plasmon can be many eV wide, and another zero could have counted. Its energy hasn't been tested against measurement.", "The remaining notes are on the crystal's structure and ground state.", "r²SCAN puts the magnetic metals Cr, Fe and Co too low in energy beside many of their compounds, so one that has been made can seem unstable, most of all where that element is among its competing phases.", "r²SCAN can give a metal moments that are too large, or that the real one lacks, and can choose the wrong order."], "caution": "The crystal's structure or ground state is in some doubt; see the notes after the results.", "structure": {"cell": {"a": 4.038, "c": 2.432}, "sites": [["Cr", "1a", 0, 0, 0], ["Fe", "2d", "1/3", "2/3", 0.3318]], "relaxed_in": "r²SCAN", "starting_structure": "a calculated one from the Alexandria database"}, "values": {"unscreened_plasma_energy_of_free_electrons_eV": 5.26, "least_unscreened_plasma_energy_over_polarisations_eV": 4.77, "polarisation_of_plasmon_and_onset": "along c", "lowest_plasmon_eV": 12.63, "interband_onset_eV": null, "reflectance_percent": {"450 nm": 59, "550 nm": 57, "633 nm": 56, "650 nm": 56}, "permittivity_at_633_nm": {"ε1": 4.6, "ε2": 27}, "dip_in_reflectance": {"wavelength_nm": 610, "reflectance_percent": 56}, "interband_ε2": {"0.5 eV": 42, "0.75 eV": 43, "1 eV": 48, "1.25 eV": 39, "1.5 eV": 29, "2 eV": 27, "3 eV": 29, "5 eV": 7.7}, "colour_CIELAB": {"L*": 80, "a*": 0, "b*": -2, "C*": 2}, "sunlight_absorbed_by_an_opaque_piece_percent": 38, "daylight_through_a_10_nm_film_percent": 15, "width_of_hyperbolic_range_eV": 0.0, "absorption_of_a_small_sphere_in_water_um2_per_um3": {"400 to 700 nm": 8.9, "700 to 1350 nm": 4.1}, "mean_interband_ε2_from_800_to_2500_nm": 41}, "ground_state": {"method": "r²SCAN", "program": "dft", "energy_above_hull_meV_per_atom": 190, "magnetic_order": "ferrimagnetic"}, "notes_on_the_results": {"notes": ["The free electrons' plasma energy is 5.26 eV (4.8 across c and 6.1 along c). The plasmon is given for light polarised along c, where the crystal conducts best. That polarisation's ε₁ first rises through zero at 1.70 eV, but with an ε₂ of 28 that is too damped to count as a plasmon. The lowest zero that is sharp, or has little loss, is the plasmon at 12.63 eV.", "Up to 8 eV, the mean ε₂ of the transitions between bands has local peaks of 48 at 1.0 eV and 6.2 at 7.6 eV. For light polarised along c, the ε₂ of the transitions between bands is already over 1 at 0.3 eV, the lowest energy that is looked at, so no onset is given. A clear window, in which it stays under 1 just above the plasmon, is looked for only where the plasmon lies under 5 eV.", "At 633 nm, depending on the polarisation, it reflects 55% across c and 58% along c, a contrast of 4 points by the unrounded values.", "The absorption of a small sphere of it in water has no strong, clear peak between 0.5 and 5 eV, but rises to 53 μm² per μm³ by 5 eV. The sphere's plasmon needs ε₁ near −3.5 and a small ε₂.", "From 0.66 eV to 1.07 eV, ε₁ is negative for one polarisation and positive for another, and that is the widest of several such stretches. But to count as hyperbolic it has to be larger in size than ε₂ in both, and no such range is 0.05 eV wide. Within that stretch it comes nearest at 0.84 eV, where ε is 7.7 + 54i across c and −22 + 42i along c.", "The remaining notes are on the crystal's structure and ground state.", "Learned potentials relaxed some other structures of this formula and put them higher, and DFT didn't calculate them, so one may still be lower."]}, "run_times": {"this_property": ["r²SCAN single point with independent-particle optics (3 atoms, 6,561 k-points, 54 bands, k·p interpolation between the k-points, spin-polarised): 2.4 min on 4 vCPUs (AMD EPYC)."]}}